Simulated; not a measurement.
{"formula": "HfNi2Pt", "space_group": "P4/mmm", "property": "relaxed structure and formation energy", "method": {"name": "r²SCAN", "program": "dft", "known_error": "On alloys and other crystals with few anions or none in our tests, it missed measured formation enthalpies by 0.05 eV per atom and volumes by 1.5% on average. Its competing phases and elements may have used any of our builds. Put on one zero, their energies agreed within 0.13 meV per atom in nine of ten, but about one magnetic run in fifty ended in another state."}, "notes": ["A learned potential took the relaxation's first steps, and DFT finished it. No distortion of lower symmetry was looked for, except any that an order of spins or orbitals brings, so the crystal may be unstable against one.", "The values with spin–orbit coupling rest on a further run, with no atom moved. All the others leave it out.", "The hull is built from a list of measured and predicted phases of these elements, in the same method. Most of those were relaxed by a learned potential and then loosely by DFT, which in a few left the potential's cell as it was.", "In our tests the cohesive energies of 22 transition metals missed by 0.4 eV per atom on average, and a compound carries its elements' errors in proportion.", "The states at the Fermi level are averaged over about 0.1 eV.", "The formation energy is relative to hcp Hf, ferromagnetic fcc Ni and fcc Pt."], "structure": {"cell": {"a": 3.844, "c": 3.746}, "sites": [["Hf", "1a", 0, 0, 0], ["Ni", "2e", 0, 0.5, 0.5], ["Pt", "1c", 0.5, 0.5, 0]], "relaxed_in": "r²SCAN", "before_relaxation": {"source": "a calculated one from the Alexandria database", "space_group": "P4/mmm", "cell": {"a": 3.877, "c": 3.774}, "sites": [["Hf", "1a", 0, 0, 0], ["Ni", "2e", 0, 0.5, 0.5], ["Pt", "1c", 0.5, 0.5, 0]]}}, "values": {"formation_energy_eV_per_atom": -0.741, "energy_above_hull_meV_per_atom": 7, "cohesive_energy_eV_per_atom": 6.08, "band_gap_eV": 0.0, "states_at_fermi_level_per_eV_per_atom": 0.18, "unenhanced_sommerfeld_coefficient_mJ_per_K2_per_mol_of_atoms": 0.42, "density_g_per_cm3": 14.73, "volume_Å3_per_atom": 13.84, "magnetic_order": "none", "formation_energy_with_spin_orbit_eV_per_atom": -0.741, "band_gap_with_spin_orbit_eV": 0.0, "states_at_fermi_level_with_spin_orbit_per_eV_per_atom": 0.17, "dimensions_of_bonding": 3, "is_polar": false, "nearest_neighbours_Å": {"Hf–Ni": 2.68, "Ni–Pt": 2.68}, "neighbours": {"Hf": "8 Ni at 2.68 Å and 4 Pt at 2.72 Å [cuboctahedron]", "Ni": "4 Hf at 2.68 Å, 4 Pt at 2.68 Å and 4 Ni at 2.72 Å [cuboctahedron]", "Pt": "8 Ni at 2.68 Å and 4 Hf at 2.72 Å [cuboctahedron]"}, "shortest_distances_of_other_pairs_Å": {"Hf–Hf": 3.75, "Pt–Pt": 3.75}, "lowest_mixture_of_other_formulas": [{"formula": "HfNiPt2", "space_group": "P4/mmm", "share_of_atoms": 0.5, "formation_energy_eV_per_atom": -0.962, "structure_is_from": "OQMD"}, {"formula": "HfNi3", "space_group": "P6_3/mmc", "share_of_atoms": 0.5, "formation_energy_eV_per_atom": -0.501}], "energy_above_that_mixture_meV_per_atom": -10}, "notes_on_the_results": {"notes": ["The crystal lies 7 meV per atom above another structure of this formula, one built by analogy with a form of HfTiNi₂, in space group Cmcm. That structure has a formation energy of −0.748 eV per atom and 13.8 Å³ per atom, and is listed with 8 atoms in its primitive cell. On its own mesh of k-points, that structure's gap is zero in r²SCAN.", "The relaxed crystal is itself among the listed phases, one from Alexandria.", "No lower state came from starting with parallel spins.", "Its electrons could fill whole bands, but these overlap the next by at least 1.98 eV."]}, "run_times": {"relaxation_and_ground_state": ["The learned potential PET-OMat, first guess at the structure, which DFT may not use (4 atoms): 10 s on 4 vCPUs (Intel Xeon).", "r²SCAN single point, 4 runs (4 atoms): from 6 s (588 k-points, light settings) to 9 s (588 k-points, spin-polarised, light settings) on 4 vCPUs (AMD EPYC), summing to 30 s.", "r²SCAN relaxation (4 atoms, 640 k-points, 5 steps): 11 s on 4 vCPUs (AMD EPYC).", "r²SCAN relaxation (4 atoms, 3,744 k-points, 6 steps): 14 s on 16 vCPUs (AMD EPYC).", "r²SCAN single point with band energies (4 atoms, 768 k-points, bands at 322 k-points): 10 s on 4 vCPUs (AMD EPYC).", "r²SCAN single point with density of states (4 atoms, 2,662 k-points): 18 s on 4 vCPUs (AMD EPYC).", "r²SCAN+SOC single point with density of states (4 atoms, 2,662 k-points): 27 s on 16 vCPUs (AMD EPYC).", "Together these used 16 vCPU-minutes."]}}